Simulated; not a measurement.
{"formula": "Ir2VGa", "space_group": "I4/mmm", "property": "electric field gradients and quadrupole couplings", "method": {"name": "r²SCAN", "program": "dft", "known_error": "These runs use the DFT code's usual PAW data, as the ground state did."}, "notes": ["The gradients are for atoms at rest. Vzz is the tensor's principal value of largest size. A coupling is the size of eQVzz/h, for the isotope's tabulated quadrupole moment Q (Stone, IAEA, INDC(NDS)-0833, 2021).", "Spin–orbit coupling is left out, which can move the gradients at and beside Ir. In our tests it moved some heavy elements' by next to nothing, and Bi's in Bi₂Se₃ by over half.", "The remaining notes are on the crystal's structure and ground state.", "r²SCAN can give a metal moments that are too large, or that the real one lacks, and can choose the wrong order."], "caution": "Some of these results are doubtful; see the notes after them.", "structure": {"cell": {"a": 3.966, "c": 7.046}, "sites": [["Ir", "4d", 0, 0.5, 0.25], ["V", "2a", 0, 0, 0], ["Ga", "2b", 0, 0, 0.5]], "relaxed_in": "r²SCAN", "starting_structure": "a calculated one from the Alexandria database"}, "values": {"sites": {"Ir": {"Vzz_1e21_V_per_m2": 11.4, "asymmetry": 0.05, "Vzz_axis": "along c", "isotope": "191Ir", "quadrupole_coupling_size_MHz": 226, "highest_NQR_line_MHz": 113}, "V": {"Vzz_1e21_V_per_m2": 3.66, "asymmetry": 0.0, "isotope": "51V", "quadrupole_coupling_size_MHz": 4.61, "highest_NQR_line_MHz": 0.987}, "Ga": {"Vzz_1e21_V_per_m2": 1.14, "asymmetry": 0.0, "isotope": "69Ga", "quadrupole_coupling_size_MHz": 4.72, "highest_NQR_line_MHz": 2.36}}}, "ground_state": {"method": "r²SCAN", "program": "dft", "energy_above_hull_meV_per_atom": 8, "magnetic_order": "ferromagnetic"}, "notes_on_the_results": {"notes": ["By Löwdin's projections in the DFT code, Ir's d orbitals hold 8.03 electrons, and dxy + dx²−y² − (dxz + dyz)/2 − dz² is −0.09, with z along the axis of Vzz. These counts move charge from anions to cations, so they compare only between sites with like neighbours, and to about 0.03 electron. A positive imbalance makes Vzz more positive, but uneven p orbitals, which aren't counted, often outweigh it.", "The gradient at Ir is less sure than the known error says.", "At V and Ga, a coarser mesh of k-points may change the gradient by up to a quarter, or by 0.04 × 10²¹ V/m² where it is small.", "The gradients are those of the magnetic state, whose order, uneven filling of the orbitals or slight distortion can give a site a gradient or an asymmetry that the structure's symmetry forbids. Where it makes a site's atoms differ, the largest is given. Vzz runs from −0.32 to +3.66 at V and from +0.83 to +1.14 at Ga. An NQR line leaves out the hyperfine field of that order, which would split it.", "The remaining notes are on the crystal's structure and ground state.", "In its magnetic order, a distortion shifts atoms by up to 0.03 Å, which is averaged out in the structure that is given."]}, "run_times": {"this_property": ["r²SCAN single point with electric field gradients (8 atoms, 3,584 k-points, spin-polarised): 32 s on 16 vCPUs (Intel Xeon).", "r²SCAN single point with electric field gradients on a coarser k-mesh as a check (8 atoms, 1,690 k-points, spin-polarised): 3.3 min on 4 vCPUs (Intel Xeon).", "r²SCAN single point (8 atoms, 1,944 k-points, spin-polarised): 50 s on 16 vCPUs (AMD EPYC).", "Together these used 35 vCPU-minutes."]}}